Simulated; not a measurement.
{"formula": "Ti3AgZn4", "space_group": "Pmmm", "property": "orbital make-up of the electronic states", "method": {"name": "r²SCAN, with Löwdin's projections of the states", "program": "our DFT code", "known_error": "In our tests on 61 crystals, our DFT code and VASP agreed within 0.05 eV on a centre and 1 point on a share nine times in ten, but another choice of orbitals often changes a share by 10 to 60% of itself, and typically moves a centre by 0.1 eV, or by 0.3 for an early metal's d and 0.7 for a metal's p."}, "notes": ["Our DFT code projects the states on free atoms' orbitals, made orthogonal by Löwdin's method, and our own script averages over energy, so counts and shares are approximate.", "A shell's centre is the mean energy of the middle 80% of its filled states, over all its element's atoms, and its marks are the means around their 10% and 90% points. Its count includes its share of the bonds, so a formally empty shell has one too.", "In our tests against measurement (in arXiv:1505.05245 and arXiv:2007.11150), r²SCAN put the d states of Zn and Cd 1.6 to 3.2 eV too high.", "Energies are from the Fermi level, and states are counted down to −12 eV, or −17 for Ti 3d and Zn 3d. A shell may have gaps between its marks, so its centre is a mean and needn't be a level. Weight in a distant band can pull a mark far out, and the centre too.", "Densities of states are of both spins, and are converged to about 5%, except beside narrow peaks and in dips. Those at the Fermi level are averaged over about 0.1 eV, so beside a steep edge they take in its tail.", "The rest of the states lies in shells that aren't named, such as most elements' outer s, or in no orbital, as between the atoms. Most metals' empty p shells aren't projected on, so their neighbours' counts and shares take in part of that weight.", "The remaining notes are on the crystal's structure and ground state.", "r²SCAN can give a metal moments that are too large, or that the real one lacks, and can choose the wrong order."], "values": {"filled_shells": {"Ti 3d": {"electrons_per_atom": 3.2, "centre_eV": -1.49, "lower_mark_eV": -4.7, "upper_mark_eV": -0.4}, "Ag 4d": {"electrons_per_atom": 9.8, "centre_eV": -5.26, "lower_mark_eV": -6.7, "upper_mark_eV": -4.1}, "Zn 3d": {"electrons_per_atom": 9.9, "centre_eV": -7.46, "lower_mark_eV": -7.7, "upper_mark_eV": -7.0}}, "states_at_the_fermi_level_per_eV_per_atom": 0.57, "mean_states_per_eV_per_atom_in_ranges_from_the_fermi_level": {"−1.5 to 0 eV": 0.7, "−0.3 to 0 eV": 0.4, "0 to 0.3 eV": 0.65, "0 to 1.5 eV": 0.87}, "shares_at_the_fermi_level_percent": {"Ti 3d": 79, "Zn 3d": 1, "Ag 4d": 1, "the rest": 19}, "states_at_the_fermi_level_per_eV_per_atom_of_its_element": {"Ti 3d": 1.21, "Ag 4d": 0.05, "Zn 3d": 0.016}}, "structure": {"cell": {"a": 3.272, "b": 4.366, "c": 8.672}, "sites": [["Ti", "1a", 0, 0, 0], ["Ti", "2r", 0, 0.5, 0.245], ["Ag", "1c", 0, 0, 0.5], ["Zn", "1f", 0.5, 0.5, 0], ["Zn", "1h", 0.5, 0.5, 0.5], ["Zn", "2s", 0.5, 0, 0.2553]], "relaxed_in": "r²SCAN", "starting_structure": "a calculated one from the Alexandria database"}, "ground_state": {"method": "r²SCAN", "program": "our DFT code", "energy_above_hull_meV_per_atom": 102, "magnetic_order": "antiferromagnetic"}, "notes_on_the_results": {"notes": ["Within 1.5 eV of the Fermi level the density of states, per eV and atom and averaged over about 0.1 eV, is highest (1.27) at the upper end of that range. Within 1.5 eV of the Fermi level it is lowest (0.37) at −0.15 eV."]}, "run_times": {"this_property": ["Our DFT code, r²SCAN single point with density of states (16 atoms, 288 k-points, 1,815-point k-mesh for the density of states, spin-polarised): 96 s on 16 vCPUs (AMD EPYC)."]}}